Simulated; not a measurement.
{"formula": "Mg2CdZn2Te5", "space_group": "I-4m2", "property": "quasiparticle band gap", "method": {"name": "G₀W₀ from r²SCAN, without phonons or spin–orbit coupling, but for the values that name the coupling", "program": "dft", "known_error": "In our tests on 16 semiconductors with heavy atoms, none an oxide, G₀W₀ from r²SCAN missed the measured band gap by 0.2 eV on average without spin–orbit coupling, and by 0.13 with it."}, "notes": ["For the gap with spin–orbit coupling, each band edge is moved as the coupling moves it in r²SCAN.", "The DFT code gives the quasiparticle levels, and our own scripts extrapolate them in plane waves and k-points and interpolate them onto a denser mesh of k-points."], "structure": {"cell": {"a": 4.446, "c": 31.845}, "sites": [["Mg", "4e", 0, 0, 0.1979], ["Cd", "2a", 0, 0, 0], ["Zn", "4e", 0, 0, 0.4005], ["Te", "2c", 0, 0.5, 0.25], ["Te", "4f", 0, 0.5, 0.0538], ["Te", "4f", 0, 0.5, 0.6456]], "relaxed_in": "r²SCAN+rVV10", "starting_structure": "a calculated one, made by putting other elements into a structure from the Materials Project or the Crystallography Open Database and relaxing it with the learned potential PET-OMat"}, "values": {"band_gap_eV": 2.7, "gap_type": "direct", "valence_top_at": "Γ", "conduction_bottom_at": "Γ", "least_direct_gap_eV": 2.7, "numerical_error_eV": 0.06, "quasiparticle_weight_at_valence_top": 0.78, "quasiparticle_weight_at_conduction_bottom": 0.8, "gap_between_the_same_states_in_r²SCAN_eV": 1.94, "gap_between_the_same_states_with_bare_exchange_eV": 7.7, "band_gap_with_spin_orbit_eV": 2.45, "least_direct_gap_with_spin_orbit_eV": 2.45}, "ground_state": {"method": "r²SCAN+rVV10", "program": "dft", "energy_above_hull_meV_per_atom": 15, "band_gap_eV": 1.91, "band_gap_with_spin_orbit_eV": 1.65, "magnetic_order": "none"}, "notes_on_the_results": {"notes": ["G₀W₀ starts from r²SCAN without rVV10, whose gap on this structure is 1.94 eV.", "On 25 k-points, with the screening and the empty bands cut off at 100 eV, G₀W₀'s gap is an unconverged 2.64 eV. Extrapolating the mesh, from 9 and 25 points, changes that by +0.03 eV. Extrapolating the basis, by runs with harder PAW files and cutoffs of up to 260 eV on a coarser mesh, and by a remainder that is fitted to higher cutoffs in small cells, changes it by +0.03 eV. The numerical error is about ±0.06 eV, mostly from the basis."]}, "run_times": {"this_property": ["G₀W₀@r²SCAN quasiparticle energies with their ground state, 3 runs (10 atoms): from 33 s (2×2×2 k-mesh, 787 bands, 100 eV screening cutoff) to 63 s (2×2×2 k-mesh, 849 bands, 105 eV screening cutoff) on 4 vCPUs (AMD EPYC), summing to 2.4 min.", "G₀W₀@r²SCAN quasiparticle energies with their ground state, 2 runs (10 atoms): 22 s (2×2×2 k-mesh, 1,594 bands, 165 eV screening cutoff) and 30 s (25 k-points, 787 bands, 100 eV screening cutoff) on 16 vCPUs (AMD EPYC).", "G₀W₀@r²SCAN quasiparticle energies with their ground state (10 atoms, 2×2×2 k-mesh, 3,076 bands, 260 eV screening cutoff): 63 s on 60 vCPUs (Intel Xeon).", "r²SCAN+rVV10 single point with band energies (10 atoms, 25 k-points, bands at 7 k-points): 7 s on 4 vCPUs (AMD EPYC).", "r²SCAN single point, 2 runs (10 atoms): 8 s (25 k-points) and 16 s (144 k-points) on 4 vCPUs (AMD EPYC).", "r²SCAN single point with band energies, 4 runs (10 atoms, 25 k-points): from 8 s (bands at 6 k-points) to 22 s (bands at 49 k-points) on 4 vCPUs (AMD EPYC), summing to 48 s.", "r²SCAN+SOC single point with band energies (10 atoms, 25 k-points, with a search for the band edges over many further k-points): 15 s on 16 vCPUs (AMD EPYC).", "Together these used 96 vCPU-minutes."]}}